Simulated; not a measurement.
{"formula": "BiCuNpO6", "space_group": "P-31c", "property": "magnetic ground state among collinear orders", "method": {"name": "r²SCAN", "program": "dft", "known_error": "On compounds of Ce, Yb and the actinides in our tests, it told rightly whether a magnet has a net moment or is an antiferromagnet in 29 of 41, and gave moments to 30 of 43 that have no magnetic order."}, "notes": ["The moments are spins alone, and a site's is that within a sphere whose radius is about 0.4 of its atom's shortest bond.", "r²SCAN binds monovalent Cu in oxides too weakly against divalent Cu and the metal, by about 0.1 eV for each Cu atom in our test against measurement. So it makes Cu₂O unstable against CuO and Cu, though the real one is stable.", "A partly filled 5f shell has several states in r²SCAN, and a calculation can end in one that is up to 0.1 eV per atom above the lowest, with another gap and another ranking of the magnetic orders.", "The moments on neptunium are the spins alone, without the orbital moment, which opposes the spin and is usually as large or larger. The real moments on neptunium, and their order, may be quite different, or they may vanish.", "The fillings of the 5f orbitals in these states weren't compared, so some of the difference between them may not be a coupling of the spins.", "r²SCAN puts the filled 5f levels of neptunium too high and the empty ones too low, so the real gap may be much wider than r²SCAN's, as it was by 1.5 to 2 eV in our tests of three dioxides.", "The ground state's two gaps alone don't show whether spin–orbit coupling has inverted the bands.", "With spin–orbit coupling a gap in r²SCAN is usually too narrow, unless the bands are inverted, so it needn't be nearer the real one than the gap without."], "caution": "Some of these results are doubtful; see the notes after them.", "values": {"magnetic_order": "antiferromagnetic", "kind_of_order_is_decided_in_this_method": true, "net_moment_μB_per_formula_unit": 0.0, "site_moments_μB": {"Cu": [0.94, -0.94], "Np": [1.09, -1.09], "O": [0.19, -0.19]}, "with_spin_orbit": {"sizes_of_spin_moments_μB": {"Cu": 0.93, "Np": 1.01, "O": 0.18}}, "without_it_on_the_same_k_points": {"sizes_of_spin_moments_μB": {"Cu": 0.94, "Np": 1.09, "O": 0.19}}, "list_of_orders": [{"order": "the ground state's order (spins opposed in all of the Cu–Np pairs at 3.05 Å and none at 5.06 Å)", "energy_meV_per_magnetic_atom": -32}, {"order": "spins opposed in 2/3 of the Cu–Np pairs at 3.05 Å and all at 5.06 Å", "energy_meV_per_magnetic_atom": -27}, {"order": "spins opposed in 2/3 of the Cu–Np pairs at 3.05 Å and half at 5.06 Å", "energy_meV_per_magnetic_atom": -25}, {"order": "spins opposed in all of the Cu–Np pairs at 3.05 Å and half at 5.06 Å", "energy_meV_per_magnetic_atom": -25}, {"order": "Cu opposed to Np (spins opposed in all of the Cu–Np pairs at 3.05 Å and all at 5.06 Å)", "energy_meV_per_magnetic_atom": -17.3}, {"order": "parallel spins", "energy_meV_per_magnetic_atom": 0}]}, "structure": {"cell": {"a": 5.268, "c": 10.125}, "sites": [["Bi", "2b", 0, 0, 0], ["Cu", "2c", "1/3", "2/3", 0.25], ["Np", "2d", "2/3", "1/3", 0.25], ["O", "12i", -0.0086, 0.3524, 0.6392]], "relaxed_in": "r²SCAN", "starting_structure": "a calculated one from the Alexandria database"}, "ground_state": {"method": "r²SCAN", "program": "dft", "energy_above_hull_meV_per_atom": 69}, "notes_on_the_results": {"notes": ["The values with spin–orbit coupling rest on a further run, with no atom moved and the spins started along c. All the others leave it out. A first run with the coupling lost most or all of the spin moments, or their order, so the values with it are from a repeat, which started from larger moments and ended lower in energy. A small change in an actinide's spin doesn't show that the coupling matters little.", "By their coarse meshes of k-points, the list's energies can be several meV off.", "Spins are opposed in all of the Cu–Np pairs at 3.04 Å. The spins form alternating (100) layers, 1.5 to 3.0 Å apart.", "This is the lowest state found from 15 collinear starts. The list's distances and energies, per Cu or Np atom, are from rougher runs with fewer k-points, on the structure relaxed from parallel spins. With the two compared states relaxed and with the full k-points, this state lies 33 meV per Cu or Np atom below parallel spins. The list leaves out further states, from −24 up."]}}